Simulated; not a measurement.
{"formula": "BaAg6P2", "space_group": "P4/mmm", "property": "plasma frequency and Fermi velocity", "method": {"name": "r²SCAN", "program": "The DFT code and BoltzTraP2 26.3.1", "known_error": "In our tests on 28 metals, its plasma frequencies missed the measured ones by 13% in the median and were mostly too high, most of all in the magnets Fe and FeSn, at 1.7 and 2.6 times the measured."}, "notes": ["BoltzTraP2 interpolated the bands from 288 irreducible k-points. The sums over the Fermi surface are at 300 K, without spin–orbit coupling. The plasma frequency is Drude's, unscreened. All electrons are taken to have one mean free path λ, which isn't calculated. Correlations that make electrons heavier are left out."], "values": {"plasma_frequency_eV": 4.03, "rms_fermi_velocity_1e5_m_per_s": 7.35, "resistivity_times_mean_free_path_1e-16_ohm_m2": 24.3, "lowest_plasma_frequency_eV": 3.68, "highest_plasma_frequency_eV": 4.65, "resistivity_times_mean_free_path_along_best_axis_1e-16_ohm_m2": 20.5, "resistivity_times_mean_free_path_along_worst_axis_1e-16_ohm_m2": 26.8}, "structure": {"cell": {"a": 4.342, "c": 9.664}, "sites": [["Ba", "1a", 0, 0, 0], ["Ag", "1b", 0, 0, 0.5], ["Ag", "1d", 0.5, 0.5, 0.5], ["Ag", "4i", 0, 0.5, 0.303], ["P", "2h", 0.5, 0.5, 0.1655]], "relaxed_in": "r²SCAN", "starting_structure": "a calculated one from the Open Quantum Materials Database"}, "ground_state": {"method": "r²SCAN", "program": "dft", "energy_above_hull_meV_per_atom": 59, "magnetic_order": "none"}, "notes_on_the_results": {"notes": ["The plasma frequency is 3.68 eV in the ab plane and 4.65 along c, with a root mean square of 4.03. On their own k-mesh, these sums have 0.23 states per eV and atom at the Fermi level.", "The resistivity times λ is 26.8 × 10⁻¹⁶ Ω m² in the ab plane and 20.5 along c, with a harmonic mean of 24.3."]}, "run_times": {"this_property": ["r²SCAN single point with band energies (9 atoms, 256 k-points, bands at 50 k-points): 19 s on 4 vCPUs (AMD EPYC).", "r²SCAN single point with band energies, 4 runs (9 atoms, 256 k-points): from 11 s (bands at 288 k-points) to 15 s (bands at 320 k-points) on 16 vCPUs (AMD EPYC), summing to 52 s.", "BoltzTraP2, band interpolation and Boltzmann transport, 3 runs (9 atoms, 6 bands): from 17 s (126 irreducible k-points) to 20 s (50 irreducible k-points) on 4 vCPUs (AMD EPYC), summing to 54 s.", "Together these used 19 vCPU-minutes."]}}